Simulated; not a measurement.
{"formula": "Li3NbO4", "space_group": "P2/c", "property": "dielectric response", "method": {"name": "r²SCAN perturbation theory, at 0 K", "program": "dft", "known_error": "In our tests against measurements, in r²SCAN, electronic permittivities under 5, in transition metals' compounds, were typically 10% off (4 crystals), and static ones from 20 to 40 were 16% off (20, mostly measured at room temperature)."}, "notes": ["The indices and the reflectance, at normal incidence, hold well below the gap and above the vibrations, and the polarisability is by Clausius and Mossotti's relation. A single permittivity is a mean over directions, and the single index and the reflectance follow from the mean electronic permittivity. The principal indices are listed lowest first, and the birefringence is their spread.", "Tensors have x along a and y in the plane of a and b, and a Born tensor is that of the atom at its site's listed position, with a row for each direction of the field. An element's sites are numbered in the structure's order.", "The listed frequencies are harmonic, at Γ and transverse, with each degenerate set given once. Stability away from Γ wasn't calculated.", "The remaining notes are on the crystal's structure and ground state.", "In a wide-gap oxide of Ti, V, Nb, Ta, Mo or W, the gap in r²SCAN is typically 0 to 15% below the measured edge of absorption, by our tests."], "structure": {"cell": {"a": 5.11, "b": 6.009, "c": 5.109, "beta": 108.78}, "sites": [["Li", "2e", 0, 0.0884, 0.25], ["Li", "2e", 0, 0.6283, 0.25], ["Li", "2f", 0.5, 0.8713, 0.25], ["Nb", "2f", 0.5, 0.3416, 0.25], ["O", "4g", 0.257, 0.136, 0.0172], ["O", "4g", 0.2749, 0.3901, 0.4976]], "relaxed_in": "r²SCAN", "starting_structure": "a calculated one from the Open Quantum Materials Database"}, "values": {"static_permittivity": 20.8, "electronic_permittivity": 3.79, "ionic_permittivity": 17.0, "refractive_index": 1.95, "principal_refractive_indices": [1.849, 1.938, 2.047], "birefringence": 0.198, "reflectance_below_the_gap": 0.103, "electronic_polarisability_Å3_per_formula_unit": 8.54, "static_permittivity_tensor": [[15.5, 0, -2.4], [0, 18.7, 0], [-2.4, 0, 28.2]], "electronic_permittivity_tensor": [[3.47, 0, -0.19], [0, 3.75, 0], [-0.19, 0, 4.14]], "born_charges_e": [{"site": "Li1", "mean": 1.28, "tensor": [[1.45, 0, 0.14], [0, 1.38, 0], [0.3, 0, 1.03]]}, {"site": "Li2", "mean": 1.15, "tensor": [[1.54, 0, 0.17], [0, 0.74, 0], [0.04, 0, 1.17]]}, {"site": "Li3", "mean": 1.0, "tensor": [[0.61, 0, -0.19], [0, 1.35, 0], [-0.28, 0, 1.04]]}, {"site": "Nb", "mean": 5.3, "tensor": [[4.17, 0, -0.7], [0, 5.13, 0], [-0.52, 0, 6.59]]}, {"site": "O1", "mean": -2.09, "tensor": [[-1.68, -0.49, -0.39], [-0.6, -2.43, -0.78], [-0.51, -0.72, -2.16]]}, {"site": "O2", "mean": -2.27, "tensor": [[-2.2, 0.08, 0.68], [0.09, -1.87, -0.7], [0.74, -0.83, -2.75]]}], "infrared_active_frequencies_cm-1": [186, 195, 222, 228, 237, 265, 278, 305, 313, 326, 369, 390, 411, 414, 440, 459, 528, 531, 591, 703, 762], "permittivity_that_each_adds": [0.62, 0.57, 1.67, 5.4, 1.59, 0.97, 1.99, 0.45, 0.49, 0.36, 0.51, 0.12, 0.8, 0.01, 0.01, 0.2, 0.08, 0.56, 0.34, 0.2, 0.06], "other_optical_frequencies_cm-1": [109, 201, 215, 230, 245, 252, 276, 288, 293, 313, 320, 348, 353, 391, 402, 437, 440, 459, 486, 500, 587, 624, 708, 796], "highest_polar_longitudinal_frequency_cm-1": 830}, "measured": ["Measured on Li3NbO4 (I-43m): static permittivity 15.8 (polycrystal, microwave dielectric measurement).", "Measured on Li3NbO4 (I-43m): static permittivity 15.8 (ceramic, at microwave frequency, sintered at 930 C for 2 h)."], "ground_state": {"method": "r²SCAN", "program": "dft", "energy_above_hull_meV_per_atom": 6, "magnetic_order": "none"}, "notes_on_the_results": {"notes": ["Of the 17.0 that the ions add to the mean permittivity, 5.40 comes from the vibration at 228 cm⁻¹ (kinetic energy 70% O, 16% Nb and 14% Li), 1.99 from that at 278 cm⁻¹ (52% O, 32% Li and 16% Nb) and 1.67 from that at 222 cm⁻¹ (88% Li). The lowest vibration that adds 0.1 or more is at 186 cm⁻¹ (64% Li and 26% O), and adds 0.62. The polar vibrations' mean frequency, weighted by what each adds and taken over inverse squares, is 253 cm⁻¹.", "The lowest optical vibration's kinetic energy is 82% Nb, and the highest one's 90% O.", "The structure's symmetry forbids piezoelectricity.", "The remaining notes are on the crystal's structure and ground state.", "The crystal lies 6 meV per atom above another structure of this formula, a measured one (COD 2009724) in space group I-43m."]}, "run_times": {"this_property": ["r²SCAN DFPT Γ-point phonons, permittivity and Born charges with their ground state (16 atoms, 60 k-points, further k-points of its own for the field's response): 24 s on 16 vCPUs (AMD EPYC)."]}}